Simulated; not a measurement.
{"formula": "ZnTiO3", "space_group": "R-3", "property": "orbital make-up of the electronic states", "method": {"name": "r²SCAN, with Löwdin's projections of the states", "program": "our DFT code", "known_error": "In our tests on 61 crystals, our DFT code and VASP agreed within 0.05 eV on a centre and 1 point on a share nine times in ten, but another choice of orbitals often changes a share by 10 to 60% of itself, and typically moves a centre by 0.1 eV, or by 0.3 for an early metal's d and 0.7 for a metal's p."}, "notes": ["Our DFT code projects the states on free atoms' orbitals, made orthogonal by Löwdin's method, and our own script averages over energy, so counts and shares are approximate.", "A shell's centre is the mean energy of the middle 80% of its filled states, over all its element's atoms, and its marks are the means around their 10% and 90% points. Its count includes its share of the bonds, so a formally empty shell has one too.", "What a shell has below the lowest energy that is counted, as in the 2s bands of N, O and F, is left out, so its count can be short.", "In our tests against measurement (in arXiv:1505.05245 and arXiv:2007.11150), r²SCAN put the d states of Zn and Cd 1.6 to 3.2 eV too high.", "Energies are from the valence-band top, and states are counted down to −12 eV, or −17 for Zn 3d. A shell may have gaps between its marks, so its centre is a mean and needn't be a level. Weight in a distant band can pull a mark far out, and the centre too.", "The shares of the highest filled and the lowest empty state are means over any states that are degenerate with them. Those within 0.3 eV can differ, since a flatter band nearby can outweigh that state.", "The rest of the states lies in shells that aren't named, such as most elements' outer s, or in no orbital, as between the atoms. Most metals' empty p shells aren't projected on, so their neighbours' counts and shares take in part of that weight.", "The remaining notes are on the crystal's structure and ground state.", "In a wide-gap oxide of Ti, V, Nb, Ta, Mo or W, the gap in r²SCAN is typically 0 to 15% below the measured edge of absorption, by our tests."], "caution": "The crystal's structure or ground state is in some doubt; see the notes after the results.", "values": {"filled_shells": {"Zn 3d": {"electrons_per_atom": 9.9, "centre_eV": -4.16, "lower_mark_eV": -5.1, "upper_mark_eV": -1.9}, "Ti 3d": {"electrons_per_atom": 2.0, "centre_eV": -3.0, "lower_mark_eV": -5.1, "upper_mark_eV": -0.9}, "O 2p": {"electrons_per_atom": 5.0, "centre_eV": -2.43, "lower_mark_eV": -5.0, "upper_mark_eV": -0.5}}, "shares_within_0.3_eV_of_the_valence_band_top_percent": {"O 2p": 82, "Zn 3d": 13, "Ti 3d": 4, "the rest": 2}, "shares_within_0.3_eV_of_the_conduction_band_bottom_percent": {"Ti 3d": 80, "O 2p": 11, "the rest": 8}, "shares_of_the_highest_filled_state_percent": {"O 2p": 84, "Zn 3d": 12, "Ti 3d": 2, "the rest": 1}, "shares_of_the_lowest_empty_state_percent": {"Ti 3d": 80, "O 2p": 10, "the rest": 10}}, "structure": {"cell": {"a": 5.071, "c": 13.872}, "sites": [["Zn", "6c", 0, 0, 0.1393], ["Ti", "6c", 0, 0, 0.3541], ["O", "18f", 0.0164, 0.3702, 0.9209]], "relaxed_in": "r²SCAN", "starting_structure": "a calculated one from the Materials Project"}, "ground_state": {"method": "r²SCAN", "program": "our DFT code", "energy_above_hull_meV_per_atom": 9, "magnetic_order": "none"}, "notes_on_the_results": {"notes": ["The remaining notes are on the crystal's structure and ground state.", "Only estimates put some other structures of this formula higher, so one may still be lower. They rest partly on a stored DFT result in our DFT code's r²SCAN, and partly on structures that a learned potential relaxed, and DFT didn't."]}, "run_times": {"this_property": ["Our DFT code, r²SCAN single point with density of states (10 atoms, 6×6×6 k-mesh, 13×13×13 k-mesh for the density of states): 16 s on 16 vCPUs (Intel Xeon)."]}}